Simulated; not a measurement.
{"series": "SiHCl3* → SiCl3* + H* on PtSi(011)", "what_changes": "the layer that covers the face", "about": "These values are gathered from the members' own records, and the series may have further members that aren't given here. A pair of members is compared in the methods that have both. The methods disagree on it if two put it in opposite orders, each by more than any stated margin, and it's otherwise too close to tell if one is within that margin. Signs are counted likewise. A percentage is null where the mean size is within the margin. Agreement between methods doesn't show that they're right.", "quantities": [{"quantity": "the top above the free molecule, in eV", "methods_and_checks": ["Plane-wave PAW DFT. rev-vdW-DF2 made the structures and vibrations, from starts that learned potentials proposed, and r²SCAN+rVV10, optB88-vdW and RPBE are single points on those structures. optB88-vdW is close kin to rev-vdW-DF2, so their agreement shows little. RPBE has no dispersion, so it binds large fragments too weakly, to the slab and to each other. A star marks what is adsorbed. Energies are electronic, with no zero-point energy unless they say so. PET-MAD ran with D3 dispersion. A covered cell keeps its whole layer, and no barrier to getting through that is counted. Against 15 barriers of small molecules on Ru, Rh, Ir and NiAl, derived from measurements (three are those of functionals that match molecular beams, one of them RPBE), the mean absolute error was 0.41 eV (46% of the mean size) in rev-vdW-DF2, 0.50 (55%) in r²SCAN+rVV10, 0.35 (39%) in optB88-vdW and 0.16 (18%) in RPBE. On average rev-vdW-DF2 put the 7 from the gas 0.56 eV (77%) too low, the 5 splittings on the surface 0.29 eV (31%) too low and the 3 recombinations 0.28 eV (22%) too high. In rev-vdW-DF2, 29 differences between them of over 0.2 eV (0.87 on average) were 58% off, and 86% had the right sign. So rev-vdW-DF2 missed our pass mark (0.2 eV and 25%, with differences under 50% off and 85% right in sign). RPBE met it. Trends between faces are barely tested. No measured case had a halogen, a precursor or a large ligand, or was on Mo or a silicide. That check is of clean faces. Among spectators only two values were checked, water's binding among O on Ru and CO's barrier to burning among O on Rh (with 0.44 of a layer, against the measured 0.5), and the mean absolute error was 0.18 eV (20% of the mean size) in rev-vdW-DF2, 0.33 (37%) in r²SCAN+rVV10, 0.18 (21%) in optB88-vdW and 0.27 (30%) in RPBE. These are too few for a pass."], "members": [{"member": "none", "rev-vdW-DF2": -0.07, "r²SCAN+rVV10": -0.12, "optB88-vdW": -0.11, "RPBE": 0.57}, {"member": "CH2CHCH2*, 6 in the cell, or 3.8 a nm²", "note": "Its own record lists doubts.", "rev-vdW-DF2": 0.54, "r²SCAN+rVV10": 0.62, "optB88-vdW": 0.3, "RPBE": 1.63}, {"member": "CH3*, 6 in the cell, or 3.8 a nm²", "rev-vdW-DF2": -0.28, "r²SCAN+rVV10": -0.3, "optB88-vdW": -0.37, "RPBE": 0.5}, {"member": "PF3*, 6 in the cell, or 3.8 a nm²", "note": "Its own record lists doubts. ", "r²SCAN+rVV10": -0.09, "optB88-vdW": -0.17, "RPBE": 1.31}, {"member": "F*, 8 in the cell, or 5.1 a nm²", "rev-vdW-DF2": 0.47, "r²SCAN+rVV10": 0.37, "optB88-vdW": 0.4, "RPBE": 1.59}, {"member": "Cl*, 10 in the cell, or 6.3 a nm²", "note": "Its own record lists doubts.", "rev-vdW-DF2": 1.11, "r²SCAN+rVV10": 1.13, "optB88-vdW": 1.0, "RPBE": 2.62}, {"member": "Si*, 25 in the cell, or 15.8 a nm²", "note": "Its own record lists doubts.", "rev-vdW-DF2": 0.23, "r²SCAN+rVV10": 0.22, "optB88-vdW": 0.19, "RPBE": 1.32}, {"member": "Pt*, 28 in the cell, or 17.7 a nm²", "note": "The saddle's mode hardly changes the reacting Si–H distance, so it's mainly another motion, such as a turn, a slide or an approach to the slab. Its own record lists doubts.", "rev-vdW-DF2": -0.63, "r²SCAN+rVV10": -0.81, "optB88-vdW": -0.68, "RPBE": 0.34}]}]}